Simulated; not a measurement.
{"formula": "Sc2OSe2", "space_group": "C2/m", "property": "effective masses", "method": {"name": "r²SCAN without spin–orbit coupling or phonons, as the bare bands' conductivity masses, averaged over each edge's carriers at 300 K", "program": "The DFT code and BoltzTraP2 26.3.1", "known_error": "In our tests against HSE06 with spin–orbit coupling, r²SCAN's mean masses were 8% off for the electrons of 12 semiconductors and 13% off for the holes of nine, which were mostly too light."}, "notes": ["A carrier's mass is the harmonic mean over directions.", "The distance to the next band is the least at one k-point, among the states within 0.1 eV of the edge.", "Coordinates of k are in the reciprocal axes of the conventional cell.", "The remaining notes are on the crystal's structure and ground state.", "The gap in r²SCAN is typically 20 to 30% too narrow, by our tests."], "values": {"electron_mass_mₑ": 1.3, "electron_masses_by_direction_mₑ": {"at 12° from a": 0.95, "along b": 1.1, "at 12° from the normal to the ab plane": 2.7}, "electron_density_of_states_mass_mₑ": 1.7, "effective_density_of_conduction_states_at_300_K_per_cm3": 5.4e+19, "conduction_bottom_at": "zone-boundary point k = (1, 0, 0)", "distance_to_the_next_conduction_band_eV": 0.78, "hole_mass_mₑ": 0.74, "hole_masses_by_direction_mₑ": {"at 13° from the normal to the bc plane": 0.45, "at 13° from c": 0.98, "along b": 1.2}, "hole_density_of_states_mass_mₑ": 0.77, "effective_density_of_valence_states_at_300_K_per_cm3": 1.7e+19, "valence_top_at": "Γ", "distance_to_the_next_valence_band_eV": 0.02}, "structure": {"cell": {"a": 11.836, "b": 5.41, "c": 7.361, "beta": 120.63}, "sites": [["Sc", "4i", 0.0246, 0, 0.3163], ["Sc", "4i", 0.3079, 0, 0.8802], ["O", "4i", 0.1269, 0, 0.6318], ["Se", "4i", 0.1805, 0, 0.1093], ["Se", "4i", 0.4601, 0, 0.7164]], "relaxed_in": "r²SCAN", "starting_structure": "a calculated one from the Alexandria database"}, "ground_state": {"method": "r²SCAN", "program": "dft", "energy_above_hull_meV_per_atom": 44, "magnetic_order": "none"}, "run_times": {"this_property": ["r²SCAN single point with band energies (10 atoms, 45 k-points, bands at 78 k-points): 18 s on 4 vCPUs (AMD EPYC).", "r²SCAN single point with band energies, 4 runs (10 atoms, 45 k-points): from 9 s (bands at 260 k-points) to 17 s (bands at 320 k-points) on 16 vCPUs (AMD EPYC), summing to 52 s.", "BoltzTraP2, band interpolation and Boltzmann transport (10 atoms, 3 bands, 593 irreducible k-points): 5 s on 4 vCPUs (Intel Xeon).", "Together these used 15 vCPU-minutes."]}}